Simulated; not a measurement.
{"formula": "As2S5", "space_group": "Fdd2", "property": "dielectric response", "method": {"name": "r²SCAN perturbation theory for the field, and r²SCAN+rVV10 finite displacements for the vibrations, at 0 K", "program": "dft", "known_error": "In our tests against measurements, in r²SCAN, electronic permittivities of main-group and closed-shell compounds were typically 4% too high (65 crystals), and static ones under 20 were 4% off (85, mostly measured at room temperature)."}, "notes": ["The indices and the reflectance, at normal incidence, hold well below the gap and above the vibrations, and the polarisability is by Clausius and Mossotti's relation. A single permittivity is a mean over directions, and the single index and the reflectance follow from the mean electronic permittivity. The principal indices are listed lowest first, and the birefringence is their spread.", "Tensors have x along a and y in the plane of a and b, and a Born tensor is that of the atom at its site's listed position, with a row for each direction of the field. An element's sites are numbered in the structure's order.", "The listed frequencies are harmonic, at Γ and transverse, with each degenerate set given once. Stability away from Γ wasn't calculated.", "The static permittivity is for a cell that keeps its shape, so it leaves out any part from a piezoelectric strain.", "The remaining notes are on the crystal's structure and ground state.", "The gap in r²SCAN+rVV10 is typically 20 to 30% too narrow, by our tests."], "values": {"static_permittivity": 7.63, "electronic_permittivity": 5.39, "ionic_permittivity": 2.24, "refractive_index": 2.32, "principal_refractive_indices": [2.026, 2.25, 2.648], "birefringence": 0.623, "reflectance_below_the_gap": 0.158, "electronic_polarisability_Å3_per_formula_unit": 27.3, "static_permittivity_tensor": [[6.26, 0, 0], [0, 11.8, 0], [0, 0, 4.85]], "electronic_permittivity_tensor": [[5.06, 0, 0], [0, 7.01, 0], [0, 0, 4.1]], "born_charges_e": [{"site": "As", "mean": 2.1, "tensor": [[1.18, 0.8, 0.85], [0.36, 3.58, 0.08], [0.21, 0.41, 1.54]]}, {"site": "S1", "mean": -1.23, "tensor": [[-0.53, -0.52, 0], [-1.23, -2.35, 0], [0, 0, -0.82]]}, {"site": "S2", "mean": -0.79, "tensor": [[-0.46, -0.13, -0.41], [0.54, -1.4, -0.47], [-0.07, -0.18, -0.51]]}, {"site": "S3", "mean": -0.7, "tensor": [[-0.45, -0.24, 0.57], [0.03, -1.01, -0.38], [0.31, -0.07, -0.63]]}], "infrared_active_frequencies_cm-1": [34, 44, 46, 60, 61, 93, 105, 116, 136, 150, 156, 166, 176, 193, 206, 231, 239, 275, 283, 285, 334, 337, 343, 348, 356, 386, 496, 506, 507], "permittivity_that_each_adds": [0.33, 0.01, 0.01, 0.1, 0.17, 0.1, 0.24, 0.12, 0.02, 0.0, 0.01, 0.01, 0.01, 0.01, 0.4, 0.06, 0.02, 0.06, 0.05, 0.07, 0.36, 0.0, 0.01, 0.02, 0.01, 0.02, 0.0, 0.0, 0.0], "other_optical_frequencies_cm-1": [45, 90, 110, 158, 200, 216, 297, 359, 386, 498], "highest_polar_longitudinal_frequency_cm-1": 507}, "measured": ["Measured on As2S5 (amorphous): refractive index 2.2 (at 633 nm)."], "structure": {"cell": {"a": 10.82, "b": 22.8, "c": 6.249}, "sites": [["As", "16b", 0.0808, 0.0623, 0], ["S", "8a", 0, 0, 0.2463], ["S", "16b", 0.0248, 0.1501, 0.1467], ["S", "16b", 0.0815, 0.4423, 0.2496]], "relaxed_in": "r²SCAN+rVV10", "starting_structure": "a calculated one from the Open Quantum Materials Database"}, "ground_state": {"method": "r²SCAN+rVV10", "program": "dft", "energy_above_hull_meV_per_atom": 65, "magnetic_order": "none"}, "notes_on_the_results": {"notes": ["Of the 2.24 that the ions add to the mean permittivity, 0.40 comes from the vibration at 206 cm⁻¹ (kinetic energy 74% S and 26% As), 0.36 from that at 334 cm⁻¹ (81% S and 19% As) and 0.33 from that at 34 cm⁻¹ (58% S and 42% As). The polar vibrations' mean frequency, weighted by what each adds and taken over inverse squares, is 71 cm⁻¹.", "The lowest optical vibration's kinetic energy is 58% S and 42% As, and the highest one's 100% S."]}, "run_times": {"this_property": ["r²SCAN+rVV10 finite-difference Γ-point phonons with their ground state (14 atoms, 48 k-points): 2.1 min on 16 vCPUs (AMD EPYC).", "r²SCAN DFPT permittivity and Born charges with their ground state (14 atoms, 48 k-points, further k-points of its own for the field's response): 19 s on 16 vCPUs (AMD EPYC).", "Together these used 39 vCPU-minutes."]}}